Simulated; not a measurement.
{"material": "amorphous La₅₃Hf₂₃Zr₁₇Si₇ oxide", "family": "amorphous high-κ oxides", "design": {"base": "La", "second": "Hf", "second_percent": 23, "third": "Si", "third_percent": 7, "fourth": "Zr", "fourth_percent": 17, "nitrogen": 0}, "nominal_atomic_percent": {"Hf": 8.41, "La": 19.38, "O": 63.44, "Si": 2.56, "Zr": 6.22}, "method": "One cell of this glass, which learned potentials quenched from the melt and DFT then relaxed. One cell's values scatter about the glass's. Springs kept the hot anions from pairing. So fast a quench leaves more disorder than a real glass has, and the composition may really crystallise or unmix. VASP then calculated the cells in r²SCAN+rVV10 at one k-point, without spin. A learned potential proposes how the ions follow a strain or a field, and directions in which it slides are pinned. That can leave one cell's modulus a fifth too high. The moduli are Voigt's averages, an upper bound. Neighbours are counted within 1.32 times the cation's usual distance to its three nearest anions, and their means are over the cations. The mean bond length averages each kind of bond's median. The formation energy is from the elements' crystals and molecules, with no correction. The electrons' responses are plain r²SCAN's. The spectrum is of independent electrons on a finer mesh, with the empty bands raised by HSE06's shift. Tauc's line is fitted where α is 30,000 to 200,000 per cm, and no gap is given where it ends well below the cells' lowest transitions. The index is at 633 nm, from ε∞ in a finite field, with that spectrum's dispersion.", "check_against_measurements": {"summary": "Against measurements on dense films and bulk glasses of oxides and oxynitrides, this method's mean error, and its root-mean-square error in a change, were: density 1% low and 5% (45 cases); Young's modulus 18% low and 21% (29 cases); index 1% high and 3% (34 cases); dielectric constant κ 3% low and 37% (76 cases); Tauc gap 13% low and 23% (31 cases, and 1 with no value). Over amorphous materials of all sorts, they were 1% high and 2% for 50 bond lengths, and 1% high and 13% for 53 coordination numbers. No formation energy or thermal conductivity was compared.", "properties": {"density": {"bar": "met", "least_change_taken_as_resolved": "12%"}, "Young's modulus": {"bar": "missed, with an error in a change of 21% (23% among films), against a bar of 11% and 64% for predicting no change", "least_change_taken_as_resolved": "26%"}, "refractive index": {"bar": "missed, with an error in a change of 4.1% among films, against a bar of 3.5% and 19% for predicting no change", "least_change_taken_as_resolved": "7%"}, "dielectric constant κ": {"bar": "missed, with an error in a change of 37% (45% among films), against a bar of 15% and 90% for predicting no change", "least_change_taken_as_resolved": "57%"}, "Tauc gap": {"bar": "missed, with an error in a change of 23%, against a bar of 9% and 39% for predicting no change", "least_change_taken_as_resolved": "26%"}, "mean bond length": {"bar": "missed, with an error in a change of 2.7% among films, against a bar of 2% and 22% for predicting no change", "least_change_taken_as_resolved": "4%"}, "mean coordination number": {"bar": "missed, with an error in a change of 13% (15% among films), against a bar of 10% and 69% for predicting no change", "least_change_taken_as_resolved": "17%"}}}, "known_limit": "In the comparison with measurements, five of nine films with much La or Zr had a calculated κ of 1.6 to 1.8 times the measured one, though two of LaLuO₃ had a third too little. So a rise in κ that comes from adding either may not be real.", "atoms_in_the_cell": {"Hf": 9, "La": 20, "O": 66, "Si": 3, "Zr": 6}, "density_g_per_cm3": 6.504, "youngs_modulus_gpa": 86.056, "mean_coordination": 6.579, "mean_bond_length_angstrom": 2.308, "formation_energy_ev_per_atom": -3.686, "bulk_modulus_gpa": 95.459, "shear_modulus_gpa": 31.878, "failures": [], "structure_from_the_learned_potential": {"cubic_cell_side_angstrom": 11.597, "positions_angstrom": {"Hf": [[5.289, 4.439, 7.563], [10.998, 10.833, 1.223], [3.583, 10.114, 2.012], [5.917, 9.951, 4.121], [0.9, 7.534, 11.585], [8.052, 10.825, 7.053], [10.055, 8.588, 5.798], [5.255, 4.799, 3.359], [2.887, 3.631, 4.959]], "La": [[10.285, 6.839, 8.556], [2.434, 7.231, 3.399], [5.132, 1.664, 1.723], [10.187, 0.798, 4.397], [2.09, 0.855, 3.519], [6.76, 2.241, 5.476], [2.057, 7.869, 8.291], [11.505, 4.012, 10.766], [10.293, 7.349, 2.675], [2.245, 1.352, 10.923], [11.132, 4.425, 5.633], [4.402, 11.079, 7.234], [5.775, 1.446, 9.702], [1.457, 1.28, 7.249], [8.654, 3.938, 2.435], [6.246, 7.638, 1.428], [11.168, 10.502, 9.474], [6.488, 8.385, 9.177], [3.75, 4.831, 11.126], [7.625, 6.377, 5.591]], "O": [[11.451, 8.874, 1.276], [8.961, 2.823, 4.375], [3.662, 3.323, 3.138], [2.078, 10.403, 7.351], [9.91, 4.091, 8.7], [5.738, 6.443, 7.141], [4.771, 11.361, 3.128], [8.226, 6.463, 9.908], [4.506, 9.771, 0.191], [3.478, 0.717, 9.083], [8.898, 7.872, 4.324], [3.418, 5.263, 8.169], [0.828, 6.276, 1.773], [8.572, 8.713, 7.476], [2.754, 8.131, 1.056], [1.781, 3.737, 6.749], [1.671, 5.198, 4.266], [9.231, 11.26, 2.203], [4.685, 7.34, 10.81], [2.156, 9.883, 3.43], [5.841, 4.318, 9.548], [0.761, 5.665, 8.071], [1.743, 3.608, 0.714], [4.834, 5.507, 1.554], [4.133, 9.761, 5.365], [8.02, 2.273, 9.365], [0.654, 11.314, 11.344], [11.477, 1.429, 9.179], [2.465, 7.78, 5.887], [7.198, 8.994, 11.31], [0.915, 2.859, 4.015], [6.529, 11.31, 5.568], [8.449, 6.62, 1.146], [6.409, 3.054, 3.11], [0.008, 8.759, 7.146], [6.357, 8.363, 5.299], [4.404, 8.678, 7.922], [4.871, 4.049, 5.495], [6.707, 0.616, 0.304], [7.086, 5.623, 3.452], [6.479, 10.693, 8.41], [7.372, 4.376, 7.242], [11.596, 8.203, 9.859], [3.047, 0.389, 1.326], [10.509, 5.106, 3.473], [4.371, 6.34, 4.414], [3.076, 1.685, 5.551], [0.091, 0.515, 2.575], [0.023, 8.485, 4.47], [0.728, 11.54, 5.319], [9.419, 10.467, 5.553], [7.044, 9.676, 2.423], [4.676, 8.659, 2.911], [9.624, 10.621, 11.292], [1.876, 3.479, 9.363], [8.403, 1.241, 6.669], [10.762, 3.543, 1.33], [4.381, 2.504, 11.297], [9.393, 11.417, 8.441], [10.547, 6.232, 11.201], [9.933, 6.435, 6.332], [5.439, 2.371, 7.535], [2.387, 8.827, 10.362], [1.77, 6.019, 10.667], [8.599, 4.416, 11.321], [10.941, 2.205, 6.546]], "Si": [[8.931, 6.015, 11.346], [1.947, 4.556, 8.156], [3.658, 8.5, 11.282]], "Zr": [[9.743, 1.866, 8.168], [0.706, 4.234, 2.412], [1.488, 9.651, 5.517], [7.908, 4.22, 9.28], [4.552, 7.771, 6.033], [7.856, 10.657, 0.762]]}}, "structure_relaxed_by_dft": {"cubic_cell_side_angstrom": 11.574, "positions_angstrom": {"Hf": [[5.267, 4.442, 7.544], [10.97, 10.813, 1.232], [3.571, 10.092, 2.001], [5.906, 9.943, 4.119], [0.892, 7.523, 11.551], [8.049, 10.796, 7.045], [10.025, 8.55, 5.774], [5.237, 4.776, 3.354], [2.866, 3.615, 4.95]], "La": [[10.23, 6.84, 8.535], [2.446, 7.218, 3.384], [5.13, 1.66, 1.732], [10.172, 0.795, 4.418], [2.085, 0.851, 3.52], [6.766, 2.252, 5.494], [2.055, 7.824, 8.28], [11.462, 3.994, 10.712], [10.277, 7.332, 2.66], [2.236, 1.376, 10.916], [11.033, 4.359, 5.611], [4.392, 11.046, 7.234], [5.763, 1.456, 9.686], [1.471, 1.288, 7.253], [8.647, 3.93, 2.421], [6.226, 7.613, 1.436], [11.197, 10.478, 9.47], [6.474, 8.359, 9.149], [3.733, 4.832, 11.096], [7.588, 6.352, 5.559]], "O": [[11.423, 8.852, 1.252], [9.01, 2.911, 4.438], [3.667, 3.278, 3.129], [2.049, 10.384, 7.348], [9.879, 4.079, 8.656], [5.748, 6.441, 7.155], [4.755, 11.343, 3.127], [8.178, 6.429, 9.893], [4.515, 9.748, 0.188], [3.432, 0.748, 9.043], [8.869, 7.857, 4.301], [3.396, 5.298, 8.119], [0.835, 6.257, 1.737], [8.549, 8.677, 7.466], [2.751, 8.119, 1.047], [1.761, 3.744, 6.725], [1.705, 5.18, 4.211], [9.199, 11.226, 2.218], [4.673, 7.318, 10.776], [2.149, 9.858, 3.424], [5.813, 4.293, 9.519], [0.723, 5.656, 8.074], [1.749, 3.612, 0.693], [4.783, 5.516, 1.569], [4.124, 9.75, 5.354], [8.005, 2.264, 9.365], [0.673, 11.282, 11.347], [11.463, 1.474, 9.224], [2.468, 7.762, 5.859], [7.214, 8.947, 11.291], [0.91, 2.861, 4.017], [6.53, 11.303, 5.557], [8.428, 6.568, 1.162], [6.425, 3.033, 3.112], [0.019, 8.726, 7.112], [6.353, 8.372, 5.313], [4.388, 8.65, 7.915], [4.848, 4.056, 5.482], [6.687, 0.615, 0.298], [7.067, 5.603, 3.419], [6.479, 10.672, 8.403], [7.341, 4.352, 7.207], [11.571, 8.187, 9.819], [3.037, 0.387, 1.335], [10.51, 5.106, 3.434], [4.4, 6.335, 4.413], [3.063, 1.672, 5.555], [0.075, 0.528, 2.585], [0.014, 8.46, 4.444], [0.72, 11.515, 5.311], [9.391, 10.434, 5.532], [7.028, 9.648, 2.423], [4.667, 8.644, 2.924], [9.613, 10.618, 11.272], [1.895, 3.493, 9.344], [8.397, 1.232, 6.675], [10.741, 3.51, 1.307], [4.385, 2.5, 11.282], [9.435, 11.372, 8.401], [10.52, 6.225, 11.153], [9.886, 6.41, 6.306], [5.418, 2.373, 7.505], [2.374, 8.835, 10.334], [1.782, 6.039, 10.603], [8.593, 4.378, 11.295], [10.93, 2.163, 6.559]], "Si": [[8.908, 5.985, 11.324], [1.93, 4.568, 8.132], [3.65, 8.487, 11.247]], "Zr": [[9.731, 1.854, 8.184], [0.71, 4.233, 2.39], [1.461, 9.623, 5.516], [7.882, 4.216, 9.251], [4.55, 7.757, 6.027], [7.839, 10.628, 0.754]]}}, "run_times": ["melt and quench on the learned potential PET-MAD-S 1.6, 6 runs (101 to 104 atoms): 4,981 to 7,476 s each on 4 vCPUs (Intel Xeon).", "r²SCAN+rVV10 relaxation in VASP, 6 runs (101 to 104 atoms): 451 to 1,642 s each on 16 vCPUs (AMD EPYC, Intel Xeon).", "r²SCAN response to a field in VASP, 4 runs (101 to 104 atoms): 3,038 to 4,367 s each on 16 vCPUs (AMD EPYC).", "r²SCAN+rVV10 force constants in VASP, 4 runs (101 to 104 atoms): 578 to 1,172 s each on 16 vCPUs (AMD EPYC, Intel Xeon).", "r²SCAN+rVV10 elastic constants in VASP, 6 runs (101 to 104 atoms): 1,343 to 3,008 s each on 16 vCPUs (AMD EPYC, Intel Xeon).", "HSE06 levels in VASP, 4 runs (101 to 104 atoms): 371 to 621 s each on 16 vCPUs (AMD EPYC, Intel Xeon).", "r²SCAN optical spectrum in VASP, 4 runs (101 to 104 atoms): 889 to 2,045 s each on 16 vCPUs (AMD EPYC, Intel Xeon)."]}